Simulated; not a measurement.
{"formula": "LaNi2Sn", "space_group": "Pnma", "property": "Mössbauer parameters", "of": {"nucleus": "119Sn"}, "method": {"name": "r²SCAN", "program": "dft", "known_error": "In our tests its isomer shifts missed 27 measured ones by 0.12 mm/s on average, and its splittings were typically a quarter off, and too large for tin(II)."}, "notes": ["The parameters are for atoms at rest. Velocities are for the γ ray of 23.87 keV. The splitting has the sign of eQVzz, for the excited level's tabulated quadrupole moment Q of −132 mb (Stone, IAEA, INDC(NDS)-0833, 2021).", "The isomer shift is against CaSnO₃ or SnO₂, from the density at the nucleus by a straight line that is fitted to the measured shifts of 27 sites. How well it ranks similar crystals hasn't been tested.", "Spin–orbit coupling is left out, which can move the gradients at and beside Sn. In our tests it moved some heavy elements' by next to nothing, and Bi's in Bi₂Se₃ by over half."], "structure": {"cell": {"a": 7.463, "b": 6.547, "c": 6.43}, "sites": [["La", "4c", 0.0122, 0.25, 0.1818], ["Ni", "8d", 0.157, 0.0624, 0.5653], ["Sn", "4c", 0.3538, 0.25, 0.8283]], "relaxed_in": "r²SCAN", "starting_structure": "a calculated one from the Alexandria database"}, "values": {"sites": {"Sn": {"isomer_shift_mm_per_s": 1.53, "quadrupole_splitting_mm_per_s": -1.0, "Vzz_1e21_V_per_m2": 11.8, "asymmetry": 0.35, "Vzz_axis": "at 72° to its shortest bond (to Ni)"}}}, "ground_state": {"method": "r²SCAN", "program": "dft", "energy_above_hull_meV_per_atom": 37, "magnetic_order": "none"}, "notes_on_the_results": {"notes": ["By Löwdin's projections, Sn's valence shell holds 1.38 s and 3.19 p electrons, of which the p orbital along the axis of Vzz holds 1.00 electrons, and the two across it 1.10 each on average. These counts move charge from anions to cations, so they compare only between sites with like neighbours, and to about 0.03 electron. In our tests an imbalance of under 0.2 electron followed the gradient poorly. In a few test crystals an s electron was worth about +3.6 mm/s of shift, and a p electron −0.4.", "The remaining notes are on the crystal's structure and ground state.", "Another structure of this formula, one from Alexandria in space group Pmma, lies 16 meV per atom below the crystal."]}, "run_times": {"this_property": ["r²SCAN single point with electric field gradients, 2 runs (16 atoms): 19 s (300 k-points) and 36 s (588 k-points) on 16 vCPUs (Intel Xeon).", "r²SCAN single point (16 atoms, 300 k-points): 49 s on 16 vCPUs (Intel Xeon).", "Together these used 28 vCPU-minutes."]}}